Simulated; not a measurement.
{"material": "amorphous Al₅₅Hf₃₄Mg₁₁ oxynitride with 5% N", "family": "amorphous high-κ oxides", "design": {"base": "Al", "second": "Mg", "second_percent": 11, "third": "Hf", "third_percent": 34, "fourth": null, "fourth_percent": 0, "nitrogen": 5}, "nominal_atomic_percent": {"Al": 21.35, "Hf": 13.2, "Mg": 4.27, "N": 3.06, "O": 58.12}, "method": "One cell of this glass, which learned potentials quenched from the melt and DFT then relaxed. One cell's values scatter about the glass's. Springs kept the hot anions from pairing. So fast a quench leaves more disorder than a real glass has, and the composition may really crystallise or unmix. VASP then calculated the cells in r²SCAN+rVV10 at one k-point, without spin. A cell counts as relaxed if no force is over 0.15 eV/Å. A learned potential proposes how the ions follow a strain or a field, and directions in which it slides are pinned. That can leave one cell's modulus a fifth too high. The moduli are Voigt's averages, an upper bound. Neighbours are counted within 1.32 times the cation's usual distance to its three nearest anions, and their means are over the cations. The mean bond length averages each kind of bond's median. The formation energy is from the elements' crystals and molecules, whose runs had their own cutoff and k-meshes, with no correction. The electrons' responses are plain r²SCAN's. The spectrum is of independent electrons on a finer mesh, with the empty bands raised by HSE06's shift. Tauc's line is fitted where α is 30,000 to 200,000 per cm, and no gap is given where it ends well below the cells' lowest transitions. The index is at 633 nm, from ε∞ in a finite field, with that spectrum's dispersion.", "check_against_measurements": {"summary": "Against measurements on dense films and bulk glasses of oxides and oxynitrides, this method's mean error, and its root-mean-square error in a change, were: density 1% low and 5% (45 cases); Young's modulus 18% low and 21% (29 cases); index 1% high and 3% (34 cases); dielectric constant κ 3% low and 37% (76 cases); Tauc gap 13% low and 23% (31 cases, and 1 with no value). Over amorphous materials of all sorts, they were 1% high and 2% for 50 bond lengths, and 1% high and 13% for 53 coordination numbers. No formation energy or thermal conductivity was compared.", "properties": {"density": {"bar": "met", "least_change_taken_as_resolved": "12%"}, "Young's modulus": {"bar": "missed, with an error in a change of 21% (23% among films), against a bar of 11% and 64% for predicting no change", "least_change_taken_as_resolved": "26%"}, "refractive index": {"bar": "missed, with an error in a change of 4.1% among films, against a bar of 3.5% and 19% for predicting no change", "least_change_taken_as_resolved": "7%"}, "dielectric constant κ": {"bar": "missed, with an error in a change of 37% (45% among films), against a bar of 15% and 90% for predicting no change", "least_change_taken_as_resolved": "57%"}, "Tauc gap": {"bar": "missed, with an error in a change of 23%, against a bar of 9% and 39% for predicting no change", "least_change_taken_as_resolved": "26%"}, "mean bond length": {"bar": "missed, with an error in a change of 2.7% among films, against a bar of 2% and 22% for predicting no change", "least_change_taken_as_resolved": "4%"}, "mean coordination number": {"bar": "missed, with an error in a change of 13% (15% among films), against a bar of 10% and 69% for predicting no change", "least_change_taken_as_resolved": "17%"}}}, "atoms_in_the_cell": {"Al": 21, "Hf": 13, "Mg": 5, "N": 3, "O": 58}, "density_g_per_cm3": 6.002, "youngs_modulus_gpa": 166.356, "mean_coordination": 5.282, "mean_bond_length_angstrom": 1.969, "formation_energy_ev_per_atom": -3.3, "static_dielectric_constant": 13.462, "refractive_index": 1.892, "tauc_gap_ev": 5.361, "bulk_modulus_gpa": 146.546, "shear_modulus_gpa": 63.456, "electronic_dielectric_constant": 3.497, "hse06_gap_between_levels_at_gamma_ev": 5.038, "failures": [], "structure_from_the_learned_potential": {"cubic_cell_side_angstrom": 10.364, "positions_angstrom": {"Al": [[2.946, 2.964, 1.83], [6.912, 4.292, 6.444], [9.16, 6.195, 5.786], [7.914, 6.707, 8.314], [4.976, 9.622, 6.181], [6.681, 9.083, 8.927], [10.189, 8.263, 8.068], [10.324, 2.956, 0.568], [8.237, 9.761, 6.824], [10.13, 1.103, 8.231], [8.78, 3.737, 3.686], [7.975, 1.712, 1.592], [4.649, 7.626, 9.796], [2.8, 9.065, 7.91], [6.895, 1.941, 7.686], [1.459, 6.096, 6.835], [1.261, 3.856, 8.498], [8.528, 8.906, 3.704], [0.8, 5.618, 3.607], [1.137, 8.473, 2.862], [5.268, 1.958, 0.046]], "Hf": [[6.341, 9.316, 1.472], [9.341, 6.145, 1.05], [4.374, 8.126, 3.616], [9.801, 9.401, 0.548], [3.024, 10.002, 0.629], [6.898, 6.193, 4.059], [2.066, 6.115, 0.173], [6.914, 1.158, 4.39], [3.749, 4.361, 4.797], [5.129, 5.429, 1.371], [1.284, 9.784, 5.555], [1.061, 2.751, 5.407], [5.039, 6.46, 7.022]], "Mg": [[4.328, 4.097, 9.005], [3.325, 1.5, 7.802], [7.495, 4.041, 9.802], [0.495, 1.022, 2.754], [3.63, 1.313, 4.554]], "N": [[1.263, 9.723, 1.554], [3.251, 10.138, 6.466], [8.222, 4.736, 5.077]], "O": [[1.819, 4.296, 4.098], [9.653, 6.554, 7.489], [5.199, 0.167, 4.612], [2.963, 7.964, 0.186], [6.203, 7.326, 8.757], [5.123, 7.95, 5.519], [9.948, 9.331, 6.562], [6.585, 2.358, 5.959], [7.173, 6.173, 6.798], [9.065, 8.0, 2.02], [2.43, 8.541, 4.12], [2.765, 3.071, 8.781], [5.631, 5.036, 5.158], [8.578, 3.251, 0.81], [8.269, 8.482, 8.104], [10.356, 9.887, 9.038], [7.745, 10.355, 2.713], [5.545, 7.347, 1.012], [3.712, 1.662, 0.816], [0.416, 4.781, 0.33], [7.746, 9.278, 0.016], [1.263, 2.53, 1.697], [3.112, 4.672, 1.344], [7.95, 10.042, 5.128], [6.483, 8.187, 3.258], [0.046, 7.471, 10.115], [1.752, 5.614, 8.614], [1.218, 6.762, 2.294], [8.424, 7.408, 4.7], [4.372, 9.56, 2.186], [5.374, 1.824, 8.642], [8.112, 5.872, 9.877], [6.469, 1.103, 0.925], [3.16, 5.852, 6.147], [3.198, 2.761, 5.867], [10.316, 9.365, 3.893], [0.808, 1.261, 6.797], [9.702, 5.01, 2.808], [9.559, 1.033, 1.136], [0.132, 2.579, 9.169], [1.741, 1.007, 4.321], [0.516, 6.343, 5.207], [7.023, 5.421, 2.266], [0.824, 4.195, 6.801], [4.011, 7.864, 8.08], [8.398, 0.938, 7.775], [2.685, 0.001, 9.071], [4.153, 5.864, 9.867], [7.619, 3.53, 7.966], [5.633, 3.728, 0.202], [4.429, 6.154, 3.242], [1.489, 8.007, 7.34], [7.51, 2.597, 3.107], [5.306, 4.571, 7.496], [4.0, 2.9, 3.293], [6.34, 9.901, 7.303], [9.916, 2.446, 4.124], [5.206, 9.43, 9.977]]}}, "structure_relaxed_by_dft": {"cubic_cell_side_angstrom": 10.325, "positions_angstrom": {"Al": [[3.001, 2.977, 1.977], [6.836, 4.206, 6.297], [9.207, 6.146, 5.695], [7.835, 6.664, 8.224], [4.92, 9.579, 6.248], [6.663, 9.097, 8.884], [10.098, 8.222, 8.049], [0.011, 2.889, 0.587], [8.192, 9.766, 6.763], [10.047, 1.109, 8.218], [8.765, 3.723, 3.647], [7.984, 1.728, 1.587], [4.649, 7.635, 9.764], [2.715, 9.074, 7.906], [6.725, 1.829, 7.615], [1.48, 6.109, 6.792], [1.162, 3.975, 8.606], [8.453, 8.854, 3.693], [0.916, 5.539, 3.574], [1.155, 8.405, 2.853], [5.245, 1.973, 0.074]], "Hf": [[6.371, 9.28, 1.438], [9.261, 6.058, 1.039], [4.416, 8.216, 3.698], [9.778, 9.344, 0.555], [3.043, 9.998, 0.663], [6.869, 6.186, 3.99], [2.154, 6.066, 0.188], [6.78, 1.129, 4.273], [3.814, 4.226, 5.099], [5.231, 5.445, 1.324], [1.236, 9.72, 5.532], [1.011, 2.749, 5.441], [4.946, 6.472, 7.07]], "Mg": [[4.376, 3.978, 8.873], [3.114, 1.551, 7.824], [7.549, 3.954, 9.717], [0.516, 1.032, 2.758], [3.562, 1.227, 4.676]], "N": [[1.281, 9.68, 1.563], [3.193, 10.097, 6.453], [8.246, 4.709, 5.064]], "O": [[1.91, 4.23, 4.175], [9.544, 6.53, 7.412], [5.111, 0.018, 4.592], [3.014, 7.913, 0.259], [6.152, 7.357, 8.68], [5.177, 7.909, 5.607], [9.87, 9.295, 6.518], [6.466, 2.262, 5.875], [6.958, 6.006, 6.829], [9.017, 7.926, 1.99], [2.441, 8.506, 4.103], [2.668, 3.149, 8.874], [5.719, 4.789, 4.87], [8.607, 3.303, 0.856], [8.172, 8.453, 8.002], [10.278, 9.847, 8.997], [7.771, 0.023, 2.658], [5.671, 7.34, 0.917], [3.74, 1.676, 0.921], [0.482, 4.718, 0.192], [7.754, 9.293, 10.292], [1.315, 2.559, 1.744], [3.231, 4.681, 1.421], [7.856, 10.033, 5.08], [6.553, 8.224, 3.263], [10.301, 7.456, 10.024], [1.799, 5.717, 8.563], [1.273, 6.701, 2.25], [8.38, 7.375, 4.729], [4.423, 9.526, 2.17], [5.213, 1.877, 8.623], [8.068, 5.812, 9.77], [6.501, 1.121, 0.869], [3.143, 5.96, 6.05], [3.086, 2.618, 6.02], [10.259, 9.272, 3.868], [0.782, 1.24, 6.808], [9.77, 4.946, 2.775], [9.577, 1.073, 1.104], [0.061, 2.577, 9.134], [1.691, 0.996, 4.338], [0.574, 6.33, 5.14], [7.188, 5.492, 2.168], [0.805, 4.229, 6.839], [3.95, 7.91, 8.09], [8.335, 0.97, 7.728], [2.613, 0.024, 9.086], [4.229, 5.823, 9.751], [7.357, 3.477, 7.892], [5.686, 3.724, 0.187], [4.674, 6.301, 3.185], [1.439, 8.004, 7.288], [7.462, 2.61, 3.081], [4.93, 4.43, 7.091], [4.012, 2.803, 3.467], [6.277, 10.016, 7.32], [9.874, 2.42, 4.098], [5.189, 9.439, 9.94]]}}, "run_times": ["melt and quench on the learned potential PET-MAD-S 1.6 (with VASP's single points, to correct its pressure), 6 runs (98 to 100 atoms): 3,504 to 3,808 s each on 4 vCPUs (Intel Xeon).", "r²SCAN+rVV10 relaxation in VASP, 6 runs (98 to 100 atoms): 288 to 857 s each on 16 vCPUs (AMD EPYC, Intel Xeon).", "r²SCAN response to a field in VASP, 4 runs (98 to 100 atoms): 512 to 1,451 s each on 16 vCPUs (AMD EPYC, Intel Xeon).", "r²SCAN+rVV10 force constants in VASP, 4 runs (98 to 100 atoms): 563 to 931 s each on 16 vCPUs (AMD EPYC, Intel Xeon).", "r²SCAN+rVV10 elastic constants in VASP, 5 runs (98 to 100 atoms): 621 to 1,045 s each on 16 vCPUs (AMD EPYC, Intel Xeon).", "HSE06 levels in VASP, 4 runs (98 to 100 atoms): 171 to 203 s each on 16 vCPUs (AMD EPYC).", "r²SCAN optical spectrum in VASP, 4 runs (98 to 100 atoms): 316 to 791 s each on 16 vCPUs (AMD EPYC).", "r²SCAN+rVV10 elastic constants in VASP, with no result: 904 s on 16 vCPUs (AMD EPYC)."]}